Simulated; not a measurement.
{"formula": "LaAsP4", "space_group": "P2_1/m", "property": "elastic stiffness", "method": {"name": "r²SCAN, from the stresses under strains of about 1% with the atoms relaxed, at 0 K", "program": "dft", "known_error": "In our tests of r²SCAN on semiconductors and insulators without moments, the bulk modulus was typically 6% from the measured one (167 crystals), and the shear modulus 4%, mostly too high (57)."}, "notes": ["The constants are the independent ones, in Voigt's notation, with x along a and y in the plane of a and b.", "The first three moduli are a polycrystal's, as Hill's means of Reuss's and Voigt's bounds, and they give the sound speeds and the Debye temperature. The hydrostatic bulk modulus is a single crystal's, in the limit of zero pressure. The minimum conductivity is Cahill's estimate of what vibrations alone would carry in the same solid fully disordered, at high temperature, and isn't the crystal's.", "An elastically stable crystal can still have unstable vibrations."], "caution": "The crystal's structure or ground state is in some doubt; see the notes after the results.", "structure": {"cell": {"a": 5.132, "b": 9.862, "c": 5.597, "beta": 102.21}, "sites": [["La", "2e", 0.0085, 0.25, 0.1488], ["As", "2e", 0.7101, 0.25, 0.5921], ["P", "4f", 0.2975, 0.0265, 0.8989], ["P", "4f", 0.3803, 0.0841, 0.5507]], "relaxed_in": "r²SCAN", "starting_structure": "a calculated one, made by putting other elements into a structure from the Materials Project or the Crystallography Open Database and relaxing it with the learned potential PET-OMat"}, "values": {"bulk_modulus_GPa": 59.5, "shear_modulus_GPa": 30.1, "young_modulus_GPa": 77.3, "poisson_ratio": 0.28, "elastically_stable": true, "elastic_constants_GPa": {"C11": 82.7, "C12": 41.2, "C13": 39.8, "C22": 140, "C23": 45.9, "C33": 112, "C44": 31.3, "C55": 26.6, "C66": 34.6, "C15": -20.6, "C25": -2.9, "C35": -11.0, "C46": -7.4}, "density_g_per_cm3": 4.05, "hydrostatic_bulk_modulus_GPa": 53.5, "bulk_modulus_bounds_GPa": [53.5, 65.4], "shear_modulus_bounds_GPa": [27.9, 32.4], "universal_anisotropy_index": 1.0, "bulk_over_shear_modulus": 1.97, "young_moduli_along_x_y_z_GPa": [52.1, 110, 86.9], "linear_compressibilities_along_x_y_z_per_TPa": [11.2, 2.42, 5.03], "longitudinal_sound_speed_km_per_s": 4.96, "transverse_sound_speed_km_per_s": 2.73, "mean_sound_speed_km_per_s": 3.04, "debye_temperature_K": 318, "minimum_lattice_thermal_conductivity_W_per_m_K": 0.71}, "ground_state": {"method": "r²SCAN", "program": "dft", "energy_above_hull_meV_per_atom": 4, "magnetic_order": "none"}, "notes_on_the_results": {"notes": ["The remaining notes are on the crystal's structure and ground state.", "In r²SCAN, a gap as narrow as this crystal's is often half the real one, or less."]}, "run_times": {"this_property": ["r²SCAN relaxation in a fixed cell for the elastic constants, 8 runs (12 atoms, 1,092 k-points): from 2.2 min (5 steps) to 6.4 min (6 steps) on 16 vCPUs (AMD EPYC), summing to 29 min."]}}